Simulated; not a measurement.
{"material": "amorphous Sn₀.₈La₀.₂O₁.₉ on 4H-SiC", "family": "amorphous insulators on GaN and silicon carbide", "design": {"channel": "4H-SiC", "host": "Sn", "guest": "La", "share": 0.2, "nitrogen": 0}, "what": "one periodic stack of amorphous Sn₀.₈La₀.₂O₁.₉ and 4H-SiC(0001), with two interfaces", "formula": "La6Sn24C120H24O69Si120", "method": "Quenched from the melt with the learned potential PET-MAD, and partly relaxed in r²SCAN with the channel's inner planes held. The barriers use this stack's line-up, HSE06 edges for the channel, and dielectric-dependent PBE0 edges for the vibrating glass. The channel is two mirrored halves, whose backs are capped with hydrogen and face each other across a gap.", "check_against_measurements": {"summary": "Barriers for holes were compared with 18 photoemission values from three groups, mostly of simple oxides on GaN. A change of insulator within one group's values was 0.63 eV off, against 1.03 eV for predicting no change, but among the metal oxides alone it was hardly better than predicting no change. Barriers for electrons failed the same check (1.6 eV off, no better than no change), and oxynitrides, the interface's own dipole and the other properties are unchecked.", "properties": {"barrier for holes": {"bar": "missed, with an error in a change of 0.63 eV, where 0.5 was allowed and predicting no change gives 1.03", "least_change_taken_as_resolved": "0.65 eV"}}, "failed": {"barrier for electrons": "an error in a change of 1.63 eV, against a bar of 0.50 and 1.60 for predicting no change"}}, "known_limit": "Against 12 measured cases on GaN and SiC, ten of this method's conduction edges were within about 0.8 eV, as often high as low. MgO's was about 3 eV too low, and that of an oxide of Al and Ti 1.5 eV too high. So a change in the barrier for electrons between insulators was no better than predicting none.", "caveats": ["By our own rule, a cell is partly crystallised if its cations' strongest Bragg peak is over half a perfect crystal's. Glassy ones have 0.15 to 0.4 of it, and some lie between.", "The hybrid's gaps of these glasses can miss those of real films by about 2 eV either way. Silica's is 9.9 eV against a measured 8.9 (Afanas'ev and Stesmans, 2000), and MgO's barriers on GaN are 2.3 eV for holes and 0.1 for electrons, against a measured 1.2 and 2.8 (Supardan and colleagues, 2019)."], "quench_ps": 13.8, "partly_crystallised": false, "strongest_bragg_peak_of_the_cations": 0.299, "barriers_ev": {"electrons": -2.256, "holes": 2.721}, "r2scan_gap_at_one_k_point_ev": 0.296, "largest_force_left_ev_angstrom": 0.104, "structure_from_learned_potential": {"lattice_angstrom": [[9.228, 5.328, 0.0], [-9.228, 5.328, 0.0], [0.0, 0.0, 43.699]], "sites_fractional": [["Si", 0.0003, 0.5006, 0.627], ["Si", 0.1665, 0.8304, 0.6251], ["Si", 0.0012, 0.0018, 0.6259], ["Si", 0.1656, 0.3332, 0.6264], ["Si", 0.3348, 0.6661, 0.6277], ["Si", 0.3331, 0.1668, 0.6264], ["Si", 0.4991, 0.5006, 0.6272], ["Si", 0.6678, 0.8345, 0.627], ["Si", 0.5029, 0.0052, 0.629], ["Si", 0.6677, 0.3338, 0.628], ["Si", 0.8335, 0.6673, 0.6269], ["Si", 0.8284, 0.1696, 0.6305], ["C", 0.1683, 0.6656, 0.6123], ["C", 0.3337, 0.9994, 0.6128], ["C", 0.1664, 0.1668, 0.612], ["C", 0.3326, 0.4996, 0.6123], ["C", 0.5015, 0.8359, 0.6138], ["C", 0.5004, 0.3341, 0.6132], ["C", 0.6675, 0.668, 0.6127], ["C", 0.8338, 0.0033, 0.6142], ["C", 0.6665, 0.1682, 0.6127], ["C", 0.8335, 0.5017, 0.6129], ["C", 0.9998, 0.8341, 0.612], ["C", 0.9972, 0.3321, 0.6135], ["Si", 0.1671, 0.6662, 0.5694], ["Si", 0.334, 0.0, 0.5697], ["Si", 0.1666, 0.1667, 0.5692], ["Si", 0.333, 0.4999, 0.5696], ["Si", 0.5003, 0.8341, 0.5702], ["Si", 0.5002, 0.3335, 0.57], ["Si", 0.6667, 0.6668, 0.5696], ["Si", 0.8331, 0.0011, 0.5702], ["Si", 0.6668, 0.1669, 0.5701], ["Si", 0.833, 0.5, 0.5698], ["Si", 0.9997, 0.8333, 0.5692], ["Si", 0.9986, 0.3327, 0.5702], ["C", 0.1667, 0.5, 0.5552], ["C", 0.3333, 0.8333, 0.5552], ["C", 0.1667, 1.0, 0.5552], ["C", 0.3333, 0.3333, 0.5552], ["C", 0.5, 0.6667, 0.5552], ["C", 0.5, 0.1667, 0.5552], ["C", 0.6667, 0.5, 0.5552], ["C", 0.8333, 0.8333, 0.5552], ["C", 0.6667, 1.0, 0.5552], ["C", 0.8333, 0.3333, 0.5552], ["C", 0.0, 0.6667, 0.5552], ["C", 0.0, 0.1667, 0.5552], ["Si", 0.1667, 0.5, 0.5119], ["Si", 0.3333, 0.8333, 0.5119], ["Si", 0.1667, 1.0, 0.5119], ["Si", 0.3333, 0.3333, 0.5119], ["Si", 0.5, 0.6667, 0.5119], ["Si", 0.5, 0.1667, 0.5119], ["Si", 0.6667, 0.5, 0.5119], ["Si", 0.8333, 0.8333, 0.5119], ["Si", 0.6667, 1.0, 0.5119], ["Si", 0.8333, 0.3333, 0.5119], ["Si", 0.0, 0.6667, 0.5119], ["Si", 0.0, 0.1667, 0.5119], ["C", 0.1667, 0.6667, 0.4974], ["C", 0.3333, 0.0, 0.4974], ["C", 0.1667, 0.1667, 0.4974], ["C", 0.3333, 0.5, 0.4974], ["C", 0.5, 0.8333, 0.4974], ["C", 0.5, 0.3333, 0.4974], ["C", 0.6667, 0.6667, 0.4974], ["C", 0.8333, 0.0, 0.4974], ["C", 0.6667, 0.1667, 0.4974], ["C", 0.8333, 0.5, 0.4974], ["C", 0.0, 0.8333, 0.4974], ["C", 0.0, 0.3333, 0.4974], ["Si", 0.1667, 0.6667, 0.4542], ["Si", 0.3333, 0.0, 0.4542], ["Si", 0.1667, 0.1667, 0.4542], ["Si", 0.3333, 0.5, 0.4542], ["Si", 0.5, 0.8333, 0.4542], ["Si", 0.5, 0.3333, 0.4542], ["Si", 0.6667, 0.6667, 0.4542], ["Si", 0.8333, 0.0, 0.4542], ["Si", 0.6667, 0.1667, 0.4542], ["Si", 0.8333, 0.5, 0.4542], ["Si", 0.0, 0.8333, 0.4542], ["Si", 0.0, 0.3333, 0.4542], ["C", 1.0, 0.5, 0.44], ["C", 0.1667, 0.8333, 0.44], ["C", 0.0, 0.0, 0.44], ["C", 0.1667, 0.3333, 0.44], ["C", 0.3333, 0.6667, 0.44], ["C", 0.3333, 0.1667, 0.44], ["C", 0.5, 0.5, 0.44], ["C", 0.6667, 0.8333, 0.44], ["C", 0.5, 1.0, 0.44], ["C", 0.6667, 0.3333, 0.44], ["C", 0.8333, 0.6667, 0.44], ["C", 0.8333, 0.1667, 0.44], ["Si", 1.0, 0.5, 0.3966], ["Si", 0.1667, 0.8333, 0.3966], ["Si", 0.0, 0.0, 0.3966], ["Si", 0.1667, 0.3333, 0.3966], ["Si", 0.3333, 0.6667, 0.3966], ["Si", 0.3333, 0.1667, 0.3966], ["Si", 0.5, 0.5, 0.3966], ["Si", 0.6667, 0.8333, 0.3966], ["Si", 0.5, 1.0, 0.3966], ["Si", 0.6667, 0.3333, 0.3966], ["Si", 0.8333, 0.6667, 0.3966], ["Si", 0.8333, 0.1667, 0.3966], ["C", 0.1667, 0.6667, 0.3822], ["C", 0.3333, 0.0, 0.3822], ["C", 0.1667, 0.1667, 0.3822], ["C", 0.3333, 0.5, 0.3822], ["C", 0.5, 0.8333, 0.3822], ["C", 0.5, 0.3333, 0.3822], ["C", 0.6667, 0.6667, 0.3822], ["C", 0.8333, 0.0, 0.3822], ["C", 0.6667, 0.1667, 0.3822], ["C", 0.8333, 0.5, 0.3822], ["C", 0.0, 0.8333, 0.3822], ["C", 0.0, 0.3333, 0.3822], ["H", 0.1667, 0.6667, 0.3577], ["H", 0.3333, 0.0, 0.3577], ["H", 0.1667, 0.1667, 0.3577], ["H", 0.3333, 0.5, 0.3577], ["H", 0.5, 0.8333, 0.3577], ["H", 0.5, 0.3333, 0.3577], ["H", 0.6667, 0.6667, 0.3577], ["H", 0.8333, 0.0, 0.3577], ["H", 0.6667, 0.1667, 0.3577], ["H", 0.8333, 0.5, 0.3577], ["H", 0.0, 0.8333, 0.3577], ["H", 0.0, 0.3333, 0.3577], ["Si", 0.9992, 0.5029, 0.0013], ["Si", 0.1714, 0.8398, 0.9962], ["Si", 0.9938, 0.9994, 0.9976], ["Si", 0.1671, 0.3406, 0.0003], ["Si", 0.3332, 0.6692, 0.999], ["Si", 0.3289, 0.1707, 0.0001], ["Si", 0.5014, 0.5026, 0.9978], ["Si", 0.6627, 0.8356, 0.0004], ["Si", 0.5006, 0.0044, 0.9995], ["Si", 0.6677, 0.3382, 0.0007], ["Si", 0.8307, 0.6699, 0.9987], ["Si", 0.8372, 0.171, 0.9995], ["C", 0.1678, 0.6721, 0.0132], ["C", 0.3336, 0.0041, 0.0134], ["C", 0.1608, 0.1673, 0.0137], ["C", 0.3369, 0.5052, 0.0139], ["C", 0.4975, 0.8367, 0.0141], ["C", 0.4984, 0.3358, 0.0141], ["C", 0.6654, 0.6695, 0.0141], ["C", 0.8314, 0.0006, 0.0142], ["C", 0.6675, 0.1694, 0.0138], ["C", 0.8329, 0.5052, 0.0149], ["C", 0.0016, 0.836, 0.0118], ["C", 1.0, 0.3372, 0.0154], ["Si", 0.1671, 0.6682, 0.0569], ["Si", 0.3331, 0.0003, 0.057], ["Si", 0.165, 0.1662, 0.057], ["Si", 0.3345, 0.5012, 0.0571], ["Si", 0.4994, 0.8338, 0.0574], ["Si", 0.4995, 0.3339, 0.0573], ["Si", 0.6663, 0.6668, 0.0572], ["Si", 0.8335, 0.0001, 0.0573], ["Si", 0.6668, 0.167, 0.0572], ["Si", 0.8332, 0.5012, 0.0576], ["Si", 0.0007, 0.8339, 0.0563], ["Si", 0.9999, 0.3337, 0.0578], ["C", 0.1667, 0.5, 0.0719], ["C", 0.3333, 0.8333, 0.0719], ["C", 0.1667, 1.0, 0.0719], ["C", 0.3333, 0.3333, 0.0719], ["C", 0.5, 0.6667, 0.0719], ["C", 0.5, 0.1667, 0.0719], ["C", 0.6667, 0.5, 0.0719], ["C", 0.8333, 0.8333, 0.0719], ["C", 0.6667, 1.0, 0.0719], ["C", 0.8333, 0.3333, 0.0719], ["C", 0.0, 0.6667, 0.0719], ["C", 0.0, 0.1667, 0.0719], ["Si", 0.1667, 0.5, 0.1152], ["Si", 0.3333, 0.8333, 0.1152], ["Si", 0.1667, 1.0, 0.1152], ["Si", 0.3333, 0.3333, 0.1152], ["Si", 0.5, 0.6667, 0.1152], ["Si", 0.5, 0.1667, 0.1152], ["Si", 0.6667, 0.5, 0.1152], ["Si", 0.8333, 0.8333, 0.1152], ["Si", 0.6667, 1.0, 0.1152], ["Si", 0.8333, 0.3333, 0.1152], ["Si", 0.0, 0.6667, 0.1152], ["Si", 0.0, 0.1667, 0.1152], ["C", 0.1667, 0.6667, 0.1297], ["C", 0.3333, 0.0, 0.1297], ["C", 0.1667, 0.1667, 0.1297], ["C", 0.3333, 0.5, 0.1297], ["C", 0.5, 0.8333, 0.1297], ["C", 0.5, 0.3333, 0.1297], ["C", 0.6667, 0.6667, 0.1297], ["C", 0.8333, 0.0, 0.1297], ["C", 0.6667, 0.1667, 0.1297], ["C", 0.8333, 0.5, 0.1297], ["C", 0.0, 0.8333, 0.1297], ["C", 0.0, 0.3333, 0.1297], ["Si", 0.1667, 0.6667, 0.1729], ["Si", 0.3333, 0.0, 0.1729], ["Si", 0.1667, 0.1667, 0.1729], ["Si", 0.3333, 0.5, 0.1729], ["Si", 0.5, 0.8333, 0.1729], ["Si", 0.5, 0.3333, 0.1729], ["Si", 0.6667, 0.6667, 0.1729], ["Si", 0.8333, 0.0, 0.1729], ["Si", 0.6667, 0.1667, 0.1729], ["Si", 0.8333, 0.5, 0.1729], ["Si", 0.0, 0.8333, 0.1729], ["Si", 0.0, 0.3333, 0.1729], ["C", 1.0, 0.5, 0.1871], ["C", 0.1667, 0.8333, 0.1871], ["C", 0.0, 0.0, 0.1871], ["C", 0.1667, 0.3333, 0.1871], ["C", 0.3333, 0.6667, 0.1871], ["C", 0.3333, 0.1667, 0.1871], ["C", 0.5, 0.5, 0.1871], ["C", 0.6667, 0.8333, 0.1871], ["C", 0.5, 1.0, 0.1871], ["C", 0.6667, 0.3333, 0.1871], ["C", 0.8333, 0.6667, 0.1871], ["C", 0.8333, 0.1667, 0.1871], ["Si", 1.0, 0.5, 0.2305], ["Si", 0.1667, 0.8333, 0.2305], ["Si", 0.0, 0.0, 0.2305], ["Si", 0.1667, 0.3333, 0.2305], ["Si", 0.3333, 0.6667, 0.2305], ["Si", 0.3333, 0.1667, 0.2305], ["Si", 0.5, 0.5, 0.2305], ["Si", 0.6667, 0.8333, 0.2305], ["Si", 0.5, 1.0, 0.2305], ["Si", 0.6667, 0.3333, 0.2305], ["Si", 0.8333, 0.6667, 0.2305], ["Si", 0.8333, 0.1667, 0.2305], ["C", 0.1667, 0.6667, 0.2449], ["C", 0.3333, 0.0, 0.2449], ["C", 0.1667, 0.1667, 0.2449], ["C", 0.3333, 0.5, 0.2449], ["C", 0.5, 0.8333, 0.2449], ["C", 0.5, 0.3333, 0.2449], ["C", 0.6667, 0.6667, 0.2449], ["C", 0.8333, 0.0, 0.2449], ["C", 0.6667, 0.1667, 0.2449], ["C", 0.8333, 0.5, 0.2449], ["C", 0.0, 0.8333, 0.2449], ["C", 0.0, 0.3333, 0.2449], ["H", 0.1667, 0.6667, 0.2694], ["H", 0.3333, 0.0, 0.2694], ["H", 0.1667, 0.1667, 0.2694], ["H", 0.3333, 0.5, 0.2694], ["H", 0.5, 0.8333, 0.2694], ["H", 0.5, 0.3333, 0.2694], ["H", 0.6667, 0.6667, 0.2694], ["H", 0.8333, 0.0, 0.2694], ["H", 0.6667, 0.1667, 0.2694], ["H", 0.8333, 0.5, 0.2694], ["H", 0.0, 0.8333, 0.2694], ["H", 0.0, 0.3333, 0.2694], ["O", 0.8427, 0.508, 0.9117], ["Sn", 0.2101, 0.3329, 0.7051], ["O", 0.4962, 0.8091, 0.7206], ["O", 0.5724, 0.5111, 0.8924], ["O", 0.6618, 0.1025, 0.7368], ["O", 0.8204, 0.7614, 0.9003], ["O", 0.2859, 0.4521, 0.8136], ["Sn", 0.7919, 0.8815, 0.9306], ["O", 0.4551, 0.9765, 0.9031], ["Sn", 0.653, 0.1811, 0.6941], ["O", 0.2512, 0.6436, 0.7732], ["O", 0.8109, 0.1656, 0.6677], ["O", 0.3815, 0.0168, 0.7723], ["O", 0.6446, 0.8365, 0.9627], ["La", 0.7556, 0.2445, 0.9234], ["Sn", 0.0351, 0.5159, 0.7562], ["O", 0.8445, 0.6796, 0.6651], ["Sn", 0.6701, 0.5024, 0.9344], ["O", 0.3781, 0.4975, 0.7213], ["O", 0.154, 0.6704, 0.7227], ["Sn", 0.6943, 0.3639, 0.839], ["O", 0.8575, 0.9864, 0.7309], ["O", 0.6775, 0.349, 0.9636], ["La", 0.1079, 0.432, 0.8546], ["Sn", 0.3828, 0.1601, 0.7424], ["O", 0.6764, 0.3369, 0.6648], ["Sn", 0.0509, 0.579, 0.9247], ["Sn", 0.3599, 0.0537, 0.9346], ["O", 0.4163, 0.32, 0.7712], ["O", 0.0911, 0.1359, 0.7886], ["O", 0.5871, 0.6692, 0.7767], ["La", 0.6932, 0.0123, 0.8605], ["O", 0.7668, 0.0333, 0.7849], ["O", 0.8182, 0.6733, 0.961], ["O", 0.3298, 0.6703, 0.9613], ["O", 0.6638, 0.304, 0.7934], ["O", 0.3223, 0.16, 0.6635], ["Sn", 0.9788, 0.6598, 0.8236], ["O", 0.8714, 0.493, 0.7247], ["O", 0.6792, 0.7038, 0.7188], ["O", 0.4981, 0.0041, 0.9608], ["O", 0.1742, 0.3562, 0.964], ["O", 0.5215, 0.0296, 0.8276], ["Sn", 0.4211, 0.6609, 0.8017], ["O", 0.2087, 0.1518, 0.7198], ["O", 0.0044, 0.507, 0.6639], ["O", 0.0496, 0.322, 0.7293], ["O", 0.3117, 0.1677, 0.9628], ["O", 0.3426, 0.6649, 0.6646], ["O", 0.0565, 0.8681, 0.8298], ["Sn", 0.3109, 0.2826, 0.8099], ["Sn", 0.4337, 0.8021, 0.9276], ["O", 0.9743, 0.9905, 0.9594], ["O", 0.7988, 0.8761, 0.8409], ["La", 0.6841, 0.4996, 0.7566], ["O", 0.2201, 0.1293, 0.8404], ["O", 0.9389, 0.6163, 0.779], ["Sn", 0.6618, 0.8567, 0.7521], ["O", 0.1545, 0.3212, 0.6632], ["Sn", 0.9912, 0.6409, 0.6926], ["Sn", 0.8433, 0.8527, 0.6936], ["O", 0.989, 0.4939, 0.9644], ["O", 0.5123, 0.5019, 0.9604], ["O", 0.848, 0.1733, 0.963], ["O", 0.5079, 0.0195, 0.666], ["O", 0.0157, 0.39, 0.9056], ["O", 0.2584, 0.0815, 0.8979], ["O", 0.9113, 0.4609, 0.8387], ["Sn", 0.338, 0.8253, 0.7444], ["O", 0.328, 0.9793, 0.7159], ["O", 0.8418, 0.063, 0.9071], ["O", 0.6733, 0.8277, 0.6655], ["O", 0.25, 0.3513, 0.8837], ["O", 0.1804, 0.699, 0.8355], ["O", 0.1935, 0.8541, 0.9581], ["Sn", 0.675, 0.6888, 0.865], ["O", 0.2341, 0.7051, 0.903], ["O", 0.0066, 0.9977, 0.6647], ["O", 0.5243, 0.2727, 0.9165], ["La", 0.2974, 0.935, 0.8544], ["O", 0.4999, 0.5086, 0.6641], ["O", 0.752, 0.5841, 0.835], ["Sn", 0.6006, 0.0922, 0.7851], ["Sn", 0.4015, 0.3007, 0.8852], ["O", 0.499, 0.862, 0.7782], ["O", 0.0081, 0.8307, 0.7114], ["Sn", 0.4909, 0.6558, 0.6914], ["O", 0.5673, 0.2896, 0.7221], ["O", 0.9576, 0.1758, 0.8444], ["O", 0.5114, 0.7139, 0.8431], ["O", 0.5915, 0.8042, 0.9024], ["O", 0.4824, 0.3223, 0.8413], ["O", 0.9606, 0.3452, 0.7831], ["La", 0.09, 0.2156, 0.9253], ["Sn", 0.1839, 0.9921, 0.6882], ["O", 0.1552, 0.8199, 0.663], ["Sn", 0.9526, 0.1735, 0.763], ["Sn", 0.0025, 0.0254, 0.8309], ["O", 0.6982, 0.2334, 0.8698]]}, "structure_after_r2scan": {"lattice_angstrom": [[9.228, 5.328, 0.0], [-9.228, 5.328, 0.0], [0.0, 0.0, 43.699]], "sites_fractional": [["Si", 0.0003, 0.4963, 0.6268], ["Si", 0.1657, 0.8255, 0.625], ["Si", 0.001, 0.9982, 0.6262], ["Si", 0.1653, 0.33, 0.6266], ["Si", 0.3342, 0.6626, 0.6277], ["Si", 0.3324, 0.1632, 0.627], ["Si", 0.4987, 0.4957, 0.627], ["Si", 0.6672, 0.8305, 0.6271], ["Si", 0.5021, 0.0012, 0.6292], ["Si", 0.6679, 0.33, 0.6285], ["Si", 0.8328, 0.6627, 0.6265], ["Si", 0.8289, 0.1651, 0.6304], ["C", 0.1678, 0.6619, 0.6123], ["C", 0.333, 0.9961, 0.6134], ["C", 0.1663, 0.1639, 0.6125], ["C", 0.3325, 0.4964, 0.6125], ["C", 0.5011, 0.8328, 0.6141], ["C", 0.5003, 0.3299, 0.6137], ["C", 0.6668, 0.6643, 0.6129], ["C", 0.8337, 0.9994, 0.6146], ["C", 0.6665, 0.1647, 0.6131], ["C", 0.8332, 0.4977, 0.6131], ["C", 0.9995, 0.8308, 0.6124], ["C", 0.9971, 0.3284, 0.6136], ["Si", 0.1672, 0.6655, 0.5693], ["Si", 0.3339, 0.9995, 0.5698], ["Si", 0.1665, 0.1662, 0.5693], ["Si", 0.3329, 0.4993, 0.5696], ["Si", 0.5003, 0.8336, 0.5702], ["Si", 0.5001, 0.3325, 0.57], ["Si", 0.6666, 0.6661, 0.5695], ["Si", 0.8332, 0.0005, 0.5701], ["Si", 0.6668, 0.1663, 0.5701], ["Si", 0.8329, 0.4993, 0.5697], ["Si", 0.9997, 0.8329, 0.5692], ["Si", 0.9987, 0.3321, 0.57], ["C", 0.1667, 0.5, 0.5552], ["C", 0.3333, 0.8333, 0.5552], ["C", 0.1667, 1.0, 0.5552], ["C", 0.3333, 0.3333, 0.5552], ["C", 0.5, 0.6667, 0.5552], ["C", 0.5, 0.1667, 0.5552], ["C", 0.6667, 0.5, 0.5552], ["C", 0.8333, 0.8333, 0.5552], ["C", 0.6667, 1.0, 0.5552], ["C", 0.8333, 0.3333, 0.5552], ["C", 0.0, 0.6667, 0.5552], ["C", 0.0, 0.1667, 0.5552], ["Si", 0.1667, 0.5, 0.5119], ["Si", 0.3333, 0.8333, 0.5119], ["Si", 0.1667, 1.0, 0.5119], ["Si", 0.3333, 0.3333, 0.5119], ["Si", 0.5, 0.6667, 0.5119], ["Si", 0.5, 0.1667, 0.5119], ["Si", 0.6667, 0.5, 0.5119], ["Si", 0.8333, 0.8333, 0.5119], ["Si", 0.6667, 1.0, 0.5119], ["Si", 0.8333, 0.3333, 0.5119], ["Si", 0.0, 0.6667, 0.5119], ["Si", 0.0, 0.1667, 0.5119], ["C", 0.1667, 0.6667, 0.4974], ["C", 0.3333, 0.0, 0.4974], ["C", 0.1667, 0.1667, 0.4974], ["C", 0.3333, 0.5, 0.4974], ["C", 0.5, 0.8333, 0.4974], ["C", 0.5, 0.3333, 0.4974], ["C", 0.6667, 0.6667, 0.4974], ["C", 0.8333, 0.0, 0.4974], ["C", 0.6667, 0.1667, 0.4974], ["C", 0.8333, 0.5, 0.4974], ["C", 0.0, 0.8333, 0.4974], ["C", 0.0, 0.3333, 0.4974], ["Si", 0.1667, 0.6667, 0.4542], ["Si", 0.3333, 0.0, 0.4542], ["Si", 0.1667, 0.1667, 0.4542], ["Si", 0.3333, 0.5, 0.4542], ["Si", 0.5, 0.8333, 0.4542], ["Si", 0.5, 0.3333, 0.4542], ["Si", 0.6667, 0.6667, 0.4542], ["Si", 0.8333, 0.0, 0.4542], ["Si", 0.6667, 0.1667, 0.4542], ["Si", 0.8333, 0.5, 0.4542], ["Si", 0.0, 0.8333, 0.4542], ["Si", 0.0, 0.3333, 0.4542], ["C", 1.0, 0.5, 0.44], ["C", 0.1667, 0.8333, 0.44], ["C", 0.0, 0.0, 0.44], ["C", 0.1667, 0.3333, 0.44], ["C", 0.3333, 0.6667, 0.44], ["C", 0.3333, 0.1667, 0.44], ["C", 0.5, 0.5, 0.44], ["C", 0.6667, 0.8333, 0.44], ["C", 0.5, 1.0, 0.44], ["C", 0.6667, 0.3333, 0.44], ["C", 0.8333, 0.6667, 0.44], ["C", 0.8333, 0.1667, 0.44], ["Si", 1.0, 0.5, 0.3966], ["Si", 0.1667, 0.8333, 0.3966], ["Si", 0.0, 0.0, 0.3966], ["Si", 0.1667, 0.3333, 0.3966], ["Si", 0.3333, 0.6667, 0.3966], ["Si", 0.3333, 0.1667, 0.3966], ["Si", 0.5, 0.5, 0.3966], ["Si", 0.6667, 0.8333, 0.3966], ["Si", 0.5, 1.0, 0.3966], ["Si", 0.6667, 0.3333, 0.3966], ["Si", 0.8333, 0.6667, 0.3966], ["Si", 0.8333, 0.1667, 0.3966], ["C", 0.1667, 0.6667, 0.3822], ["C", 0.3333, 0.0, 0.3822], ["C", 0.1667, 0.1667, 0.3822], ["C", 0.3333, 0.5, 0.3822], ["C", 0.5, 0.8333, 0.3822], ["C", 0.5, 0.3333, 0.3822], ["C", 0.6667, 0.6667, 0.3822], ["C", 0.8333, 0.0, 0.3822], ["C", 0.6667, 0.1667, 0.3822], ["C", 0.8333, 0.5, 0.3822], ["C", 0.0, 0.8333, 0.3822], ["C", 0.0, 0.3333, 0.3822], ["H", 0.1667, 0.6667, 0.3577], ["H", 0.3333, 0.0, 0.3577], ["H", 0.1667, 0.1667, 0.3577], ["H", 0.3333, 0.5, 0.3577], ["H", 0.5, 0.8333, 0.3577], ["H", 0.5, 0.3333, 0.3577], ["H", 0.6667, 0.6667, 0.3577], ["H", 0.8333, 0.0, 0.3577], ["H", 0.6667, 0.1667, 0.3577], ["H", 0.8333, 0.5, 0.3577], ["H", 0.0, 0.8333, 0.3577], ["H", 0.0, 0.3333, 0.3577], ["Si", 0.0003, 0.5029, 0.0015], ["Si", 0.1712, 0.8371, 0.9977], ["Si", 0.9955, 0.9977, 0.9995], ["Si", 0.1674, 0.3395, 0.0], ["Si", 0.3337, 0.6685, 0.9995], ["Si", 0.3277, 0.1681, 0.9997], ["Si", 0.503, 0.5017, 0.9977], ["Si", 0.6615, 0.8345, 0.0006], ["Si", 0.5014, 0.0067, 0.0], ["Si", 0.6678, 0.3373, 0.0005], ["Si", 0.8321, 0.6701, 0.9999], ["Si", 0.8383, 0.1705, 0.0], ["C", 0.1683, 0.6703, 0.0138], ["C", 0.3334, 0.0034, 0.0139], ["C", 0.1619, 0.1675, 0.0138], ["C", 0.3376, 0.5039, 0.0135], ["C", 0.4976, 0.837, 0.014], ["C", 0.4982, 0.3341, 0.0135], ["C", 0.6657, 0.669, 0.0141], ["C", 0.8312, 0.9996, 0.0143], ["C", 0.6695, 0.1704, 0.014], ["C", 0.833, 0.5043, 0.0147], ["C", 0.0023, 0.8345, 0.013], ["C", 0.0012, 0.3372, 0.0152], ["Si", 0.1672, 0.6677, 0.0573], ["Si", 0.3331, 0.0004, 0.0572], ["Si", 0.1653, 0.1665, 0.0572], ["Si", 0.3346, 0.5008, 0.057], ["Si", 0.4994, 0.8338, 0.0574], ["Si", 0.4993, 0.3334, 0.0571], ["Si", 0.6661, 0.6667, 0.0573], ["Si", 0.833, 0.9998, 0.0575], ["Si", 0.6672, 0.1674, 0.0574], ["Si", 0.8331, 0.5009, 0.0577], ["Si", 0.0008, 0.8334, 0.057], ["Si", 0.0002, 0.3338, 0.0578], ["C", 0.1667, 0.5, 0.0719], ["C", 0.3333, 0.8333, 0.0719], ["C", 0.1667, 1.0, 0.0719], ["C", 0.3333, 0.3333, 0.0719], ["C", 0.5, 0.6667, 0.0719], ["C", 0.5, 0.1667, 0.0719], ["C", 0.6667, 0.5, 0.0719], ["C", 0.8333, 0.8333, 0.0719], ["C", 0.6667, 1.0, 0.0719], ["C", 0.8333, 0.3333, 0.0719], ["C", 0.0, 0.6667, 0.0719], ["C", 0.0, 0.1667, 0.0719], ["Si", 0.1667, 0.5, 0.1152], ["Si", 0.3333, 0.8333, 0.1152], ["Si", 0.1667, 1.0, 0.1152], ["Si", 0.3333, 0.3333, 0.1152], ["Si", 0.5, 0.6667, 0.1152], ["Si", 0.5, 0.1667, 0.1152], ["Si", 0.6667, 0.5, 0.1152], ["Si", 0.8333, 0.8333, 0.1152], ["Si", 0.6667, 1.0, 0.1152], ["Si", 0.8333, 0.3333, 0.1152], ["Si", 0.0, 0.6667, 0.1152], ["Si", 0.0, 0.1667, 0.1152], ["C", 0.1667, 0.6667, 0.1297], ["C", 0.3333, 0.0, 0.1297], ["C", 0.1667, 0.1667, 0.1297], ["C", 0.3333, 0.5, 0.1297], ["C", 0.5, 0.8333, 0.1297], ["C", 0.5, 0.3333, 0.1297], ["C", 0.6667, 0.6667, 0.1297], ["C", 0.8333, 0.0, 0.1297], ["C", 0.6667, 0.1667, 0.1297], ["C", 0.8333, 0.5, 0.1297], ["C", 0.0, 0.8333, 0.1297], ["C", 0.0, 0.3333, 0.1297], ["Si", 0.1667, 0.6667, 0.1729], ["Si", 0.3333, 0.0, 0.1729], ["Si", 0.1667, 0.1667, 0.1729], ["Si", 0.3333, 0.5, 0.1729], ["Si", 0.5, 0.8333, 0.1729], ["Si", 0.5, 0.3333, 0.1729], ["Si", 0.6667, 0.6667, 0.1729], ["Si", 0.8333, 0.0, 0.1729], ["Si", 0.6667, 0.1667, 0.1729], ["Si", 0.8333, 0.5, 0.1729], ["Si", 0.0, 0.8333, 0.1729], ["Si", 0.0, 0.3333, 0.1729], ["C", 1.0, 0.5, 0.1871], ["C", 0.1667, 0.8333, 0.1871], ["C", 0.0, 0.0, 0.1871], ["C", 0.1667, 0.3333, 0.1871], ["C", 0.3333, 0.6667, 0.1871], ["C", 0.3333, 0.1667, 0.1871], ["C", 0.5, 0.5, 0.1871], ["C", 0.6667, 0.8333, 0.1871], ["C", 0.5, 1.0, 0.1871], ["C", 0.6667, 0.3333, 0.1871], ["C", 0.8333, 0.6667, 0.1871], ["C", 0.8333, 0.1667, 0.1871], ["Si", 1.0, 0.5, 0.2305], ["Si", 0.1667, 0.8333, 0.2305], ["Si", 0.0, 0.0, 0.2305], ["Si", 0.1667, 0.3333, 0.2305], ["Si", 0.3333, 0.6667, 0.2305], ["Si", 0.3333, 0.1667, 0.2305], ["Si", 0.5, 0.5, 0.2305], ["Si", 0.6667, 0.8333, 0.2305], ["Si", 0.5, 1.0, 0.2305], ["Si", 0.6667, 0.3333, 0.2305], ["Si", 0.8333, 0.6667, 0.2305], ["Si", 0.8333, 0.1667, 0.2305], ["C", 0.1667, 0.6667, 0.2449], ["C", 0.3333, 0.0, 0.2449], ["C", 0.1667, 0.1667, 0.2449], ["C", 0.3333, 0.5, 0.2449], ["C", 0.5, 0.8333, 0.2449], ["C", 0.5, 0.3333, 0.2449], ["C", 0.6667, 0.6667, 0.2449], ["C", 0.8333, 0.0, 0.2449], ["C", 0.6667, 0.1667, 0.2449], ["C", 0.8333, 0.5, 0.2449], ["C", 0.0, 0.8333, 0.2449], ["C", 0.0, 0.3333, 0.2449], ["H", 0.1667, 0.6667, 0.2694], ["H", 0.3333, 0.0, 0.2694], ["H", 0.1667, 0.1667, 0.2694], ["H", 0.3333, 0.5, 0.2694], ["H", 0.5, 0.8333, 0.2694], ["H", 0.5, 0.3333, 0.2694], ["H", 0.6667, 0.6667, 0.2694], ["H", 0.8333, 0.0, 0.2694], ["H", 0.6667, 0.1667, 0.2694], ["H", 0.8333, 0.5, 0.2694], ["H", 0.0, 0.8333, 0.2694], ["H", 0.0, 0.3333, 0.2694], ["O", 0.8262, 0.4717, 0.9106], ["Sn", 0.2126, 0.316, 0.7043], ["O", 0.4918, 0.7923, 0.7203], ["O", 0.5529, 0.4681, 0.8925], ["O", 0.6669, 0.088, 0.7373], ["O", 0.7855, 0.7034, 0.9048], ["O", 0.2762, 0.4175, 0.8122], ["Sn", 0.7981, 0.8485, 0.9352], ["O", 0.4308, 0.9292, 0.9048], ["Sn", 0.6569, 0.1709, 0.6937], ["O", 0.2421, 0.6152, 0.7732], ["O", 0.8126, 0.1568, 0.668], ["O", 0.3771, 0.9882, 0.7722], ["O", 0.6432, 0.83, 0.9625], ["La", 0.7172, 0.1983, 0.9258], ["Sn", 0.027, 0.4853, 0.7548], ["O", 0.8412, 0.6693, 0.6652], ["Sn", 0.6747, 0.5005, 0.9336], ["O", 0.3745, 0.486, 0.7211], ["O", 0.1455, 0.6493, 0.7232], ["Sn", 0.6795, 0.3274, 0.84], ["O", 0.8543, 0.9657, 0.7309], ["O", 0.6768, 0.3475, 0.9629], ["La", 0.0979, 0.3961, 0.8543], ["Sn", 0.3777, 0.1334, 0.7426], ["O", 0.6776, 0.3305, 0.6656], ["Sn", 0.0282, 0.5277, 0.9223], ["Sn", 0.3436, 0.0249, 0.9364], ["O", 0.4078, 0.2892, 0.7719], ["O", 0.0774, 0.1034, 0.7884], ["O", 0.587, 0.6433, 0.7758], ["La", 0.688, 0.9805, 0.8618], ["O", 0.7609, 0.0019, 0.7852], ["O", 0.8208, 0.6759, 0.9616], ["O", 0.3271, 0.6648, 0.9618], ["O", 0.6527, 0.2707, 0.7944], ["O", 0.3186, 0.154, 0.6646], ["Sn", 0.9609, 0.6203, 0.8239], ["O", 0.866, 0.4702, 0.7236], ["O", 0.6757, 0.6888, 0.7182], ["O", 0.5042, 0.0196, 0.962], ["O", 0.1704, 0.3496, 0.9633], ["O", 0.5131, 0.9928, 0.8275], ["Sn", 0.4131, 0.6253, 0.7994], ["O", 0.206, 0.1344, 0.7207], ["O", 0.0042, 0.4969, 0.6639], ["O", 0.0539, 0.3036, 0.7301], ["O", 0.3041, 0.1562, 0.9624], ["O", 0.3398, 0.6591, 0.6649], ["O", 0.0405, 0.8302, 0.8281], ["Sn", 0.2984, 0.2461, 0.8101], ["Sn", 0.4118, 0.748, 0.9231], ["O", 0.9772, 0.9815, 0.9613], ["O", 0.7918, 0.8388, 0.8453], ["La", 0.6787, 0.4736, 0.7564], ["O", 0.2052, 0.0895, 0.8398], ["O", 0.9269, 0.5799, 0.7791], ["Sn", 0.6564, 0.8315, 0.7511], ["O", 0.1512, 0.3183, 0.6637], ["Sn", 0.9871, 0.6268, 0.6922], ["Sn", 0.8406, 0.8374, 0.6925], ["O", 0.9919, 0.5028, 0.9647], ["O", 0.5186, 0.5034, 0.9599], ["O", 0.8512, 0.1723, 0.9631], ["O", 0.5055, 0.0132, 0.6666], ["O", 0.9886, 0.341, 0.9041], ["O", 0.2394, 0.0403, 0.898], ["O", 0.8965, 0.4223, 0.8395], ["Sn", 0.3305, 0.7994, 0.744], ["O", 0.3173, 0.9548, 0.7163], ["O", 0.8263, 0.0148, 0.9091], ["O", 0.6717, 0.8202, 0.6659], ["O", 0.2377, 0.3168, 0.8836], ["O", 0.1612, 0.6641, 0.837], ["O", 0.189, 0.8462, 0.9597], ["Sn", 0.6501, 0.6493, 0.8665], ["O", 0.2137, 0.6441, 0.9009], ["O", 0.0054, 0.9901, 0.6655], ["O", 0.5032, 0.2262, 0.9164], ["La", 0.2854, 0.9002, 0.8541], ["O", 0.4989, 0.4975, 0.6642], ["O", 0.7372, 0.5469, 0.8369], ["Sn", 0.5952, 0.0618, 0.7854], ["Sn", 0.3841, 0.2588, 0.8859], ["O", 0.4922, 0.8307, 0.7774], ["O", 0.0043, 0.8152, 0.7115], ["Sn", 0.4866, 0.6433, 0.6902], ["O", 0.5619, 0.2655, 0.7227], ["O", 0.9474, 0.1382, 0.8449], ["O", 0.4975, 0.674, 0.8408], ["O", 0.5693, 0.7559, 0.8985], ["O", 0.4661, 0.283, 0.8418], ["O", 0.9501, 0.3158, 0.7825], ["La", 0.0765, 0.1923, 0.9272], ["Sn", 0.1817, 0.9792, 0.6877], ["O", 0.1534, 0.8089, 0.6631], ["Sn", 0.944, 0.146, 0.7619], ["Sn", 0.9884, 0.9872, 0.8301], ["O", 0.678, 0.1933, 0.8705]]}, "definitions": "The barrier for holes is the channel's valence edge less the insulator's, and that for electrons is the insulator's conduction edge less the channel's. By our own rule, the glass's valence edge passes over one filled level for every 20 anions, which in oxides usually puts it 0.2 to 0.7 eV under the highest, and with nitrogen can put it further. Its conduction edge passes over up to as many empty levels that are spread over fewer than ten atoms.", "run_times": ["r²SCAN and HSE06 on the channel's crystal (8 atoms): 8 s on 16 vCPUs (Intel Xeon).", "melt, quench and vibrations of the glass with PET-MAD, 6 runs (116 atoms): 1,493 to 1,889 s each on 4 vCPUs (AMD EPYC, Intel Xeon).", "r²SCAN relaxation of the glass in the DFT code, 6 runs (116 atoms): 153 to 797 s each on 16 vCPUs (AMD EPYC, Intel Xeon).", "levels of the glass in the DFT code, once with HSE06 and twice with dielectric-dependent PBE0, 6 runs (116 atoms): 384 to 1,039 s each on 16 vCPUs (AMD EPYC, Intel Xeon).", "melt and quench of the insulator on the channel with PET-MAD, 10 runs (267 atoms): 679 to 1,746 s each on 16 vCPUs (AMD EPYC, Intel Xeon).", "r²SCAN relaxation of the stack in the DFT code, 10 runs (363 atoms): 185 to 957 s each on 16 vCPUs (AMD EPYC, Intel Xeon)."]}